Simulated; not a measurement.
{"formula": "SrCuAu", "space_group": "P-6m2", "property": "relaxed structure and formation energy", "method": {"name": "r²SCAN", "program": "dft", "known_error": "On alloys and other crystals with few anions or none in our tests, it missed measured formation enthalpies by 0.05 eV per atom and volumes by 1.5% on average. Its competing phases and elements may have used any of our builds. Put on one zero, their energies agreed within 0.13 meV per atom in nine of ten, but about one magnetic run in fifty ended in another state."}, "notes": ["A learned potential took the relaxation's first steps, and DFT finished it. No distortion of lower symmetry was looked for, except any that an order of spins or orbitals brings, so the crystal may be unstable against one.", "The values with spin–orbit coupling rest on a further run, with no atom moved. All the others leave it out.", "The hull is built from a list of measured and predicted phases of these elements, in the same method. Most of those were relaxed by a learned potential and then loosely by DFT, which in a few left the potential's cell as it was.", "In our tests the cohesive energies of 22 transition metals missed by 0.4 eV per atom on average, and a compound carries its elements' errors in proportion.", "The states at the Fermi level are averaged over about 0.1 eV.", "The formation energy is relative to fcc Sr (ferromagnetic in r²SCAN, unlike the real metal; the moments lower that metal by about 8 meV per Sr atom), fcc Cu and fcc Au.", "Our list of phases has no other structure of this formula, so none was compared."], "structure": {"cell": {"a": 4.451, "c": 4.153}, "sites": [["Sr", "1a", 0, 0, 0], ["Cu", "1d", "1/3", "2/3", 0.5], ["Au", "1f", "2/3", "1/3", 0.5]], "relaxed_in": "r²SCAN", "before_relaxation": {"source": "a calculated one from the Alexandria database", "space_group": "P-6m2", "cell": {"a": 4.493, "c": 4.219}, "sites": [["Sr", "1a", 0, 0, 0], ["Cu", "1d", "1/3", "2/3", 0.5], ["Au", "1f", "2/3", "1/3", 0.5]]}}, "values": {"formation_energy_eV_per_atom": -0.485, "energy_above_hull_meV_per_atom": 63, "cohesive_energy_eV_per_atom": 3.52, "band_gap_eV": 0.0, "states_at_fermi_level_per_eV_per_atom": 0.34, "unenhanced_sommerfeld_coefficient_mJ_per_K2_per_mol_of_atoms": 0.8, "density_g_per_cm3": 8.11, "volume_Å3_per_atom": 23.75, "magnetic_order": "none", "formation_energy_with_spin_orbit_eV_per_atom": -0.488, "band_gap_with_spin_orbit_eV": 0.0, "states_at_fermi_level_with_spin_orbit_per_eV_per_atom": 0.4, "dimensions_of_bonding": 3, "is_polar": false, "nearest_neighbours_Å": {"Cu–Au": 2.57, "Sr–Au": 3.3}, "neighbours": {"Sr": "6 Au at 3.30 Å and 6 Cu at 3.30 Å", "Cu": "3 Au at 2.57 Å and 6 Sr at 3.30 Å", "Au": "3 Cu at 2.57 Å and 6 Sr at 3.30 Å"}, "lowest_mixture_of_other_formulas": [{"formula": "SrAu", "space_group": "P2_1/m", "share_of_atoms": 0.667, "formation_energy_eV_per_atom": -0.822, "structure_is_from": "the Materials Project"}, {"formula": "Cu", "share_of_atoms": 0.333}], "energy_above_that_mixture_meV_per_atom": 63}, "notes_on_the_results": {"notes": ["No lower state came from starting with parallel spins."]}, "run_times": {"relaxation_and_ground_state": ["The learned potential PET-MAD, first guess at the structure, which DFT may not use (3 atoms): 10 s on 4 vCPUs (AMD EPYC).", "r²SCAN single point, 4 runs (3 atoms): from 6 s (150 k-points, spin-polarised) to 9 s (576 k-points, spin-polarised, light settings) on 4 vCPUs (AMD EPYC), summing to 30 s.", "r²SCAN relaxation (3 atoms, 9×9×9 k-mesh, 4 steps): 11 s on 4 vCPUs (AMD EPYC).", "r²SCAN relaxation (3 atoms, 3,600 k-points, 7 steps): 12 s on 16 vCPUs (AMD EPYC).", "r²SCAN single point with band energies (3 atoms, 810 k-points, bands at 255 k-points): 14 s on 4 vCPUs (AMD EPYC).", "r²SCAN single point with density of states (3 atoms, 2,366 k-points): 21 s on 4 vCPUs (AMD EPYC).", "r²SCAN+SOC single point with density of states (3 atoms, 2,366 k-points): 16 s on 16 vCPUs (AMD EPYC).", "Together these used 13 vCPU-minutes."]}}